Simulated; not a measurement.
{"what": "Modifying a surface, as before an etch: added HBr, on bare hexagonal La₂O₃(0001)", "coverage": "2 HBr molecules in the cell, which is 1.7 per nm², or 2/9 for each (1×1) cell of the unreconstructed face", "series": "The coverage changes, through 1, 2, 4, 7, 9 and 14 in the cell.", "method": "Plane-wave PAW DFT in our DFT code, with a smooth cutoff centred on 570 eV, a Γ-centred 2×2 mesh, a dipole correction, and Gaussian smearing of 0.02 eV, extrapolated to zero. Slabs and gases were relaxed in r²SCAN+rVV10. RPBE, rev-vdW-DF2 and HSE06 are single points on the r²SCAN+rVV10 structures and lattice, and of those only rev-vdW-DF2 has dispersion. The cell keeps the untreated lattice, so a modified layer can be strained. Energies have no zero-point, thermal or spin–orbit terms, and none is a barrier. Each slab's energy had a search for lower electronic states, spin-polarised ones included (a lighter one in HSE06). Each gas is the lowest of a few shapes, in each functional's own lowest spin, which needn't be the measured ground state.", "starting_surface": "La₃₆O₅₄, over 120.3 Å². The slab was cut from the bulk crystal, with 2 layers of five planes, of which the lowest is held. Its back is bare and relaxed.", "search": "Basin hopping with short anneals, on the learned potentials PET-MAD-XS and PET-MAD-S (1.6), which have no spin, tried 4,747 structures, with the added atoms on the surface, in its bonds and beneath it. The lowest structures at a neighbouring coverage (after a further search) and with other added elements were also tried here, first on a learned potential. The surface's own atoms could move, but none was added or lost. A structure didn't count if a molecule had come off (but for a hydride that hydrogen bonds hold), if two like added atoms had bonded, if one lay among the held atoms, or if it stood over 6 Å above the starting top. DFT calculated 16 of them and relaxed 13, with PET-MAD-S choosing the optimiser's steps. The lowest in this cell needn't be the real surface's form, nor one that it can reach.", "known_errors": "This surface's values haven't been checked against measurements. On elemental metals, r²SCAN+rVV10 overbound 14 measured adatoms by a mean 12% of their bonds (0.41 eV), and RPBE erred by 5%. Against nine measured enthalpies of reactions among main-group gases, the bare electronic energies were off by a mean 2% (0.16 eV) in r²SCAN+rVV10, 8% in RPBE, 5% in rev-vdW-DF2 and 2% in HSE06. Against four of tungsten's fluorides, which also lack spin–orbit coupling, r²SCAN+rVV10 overbound by a mean 7% (0.9 eV). Removal energies haven't been checked against measurements, and aren't etch rates. They can jump by several eV between coverages, with how well the hole heals. Of about 1,600 whose remaining atoms another calculation also reached, a fifth were over 10% lower with the rest in its lowest known form. RPBE's removal energies can be far below the others'. In one test each on Si, TiN and HfO₂, relaxing the slabs in RPBE at its own volume raised them by 1, 5 and 19% (up to 0.65 eV), which closed under a fifth of that difference. A second search, twice as hard and from another seed, ended over 0.05 eV a cell above or below the first in 3 of 78 plain overlayers, and in 33 of 76 rebuilt layers. Those 33 differed by a median 3% of the mean reaction energy (0.04 eV), and four by over 10%. On the same structures and one k-point, VASP differed from our DFT code by a mean 0.7% in both 173 reaction energies (0.01 eV) and 100 removal energies (0.03 eV).", "lowest_structure_in_r²SCAN+rVV10": "The added atoms lie on the surface, and break none of its back bonds. Still whole: 0 of the 2 HBr. New bonds among the surface's own atoms: 3 La–O.", "reaction_energies_eV (negative is downhill)": [{"reaction": "HBr(g) → HBr(surface, split or whole)", "mean_from_the_starting_surface": {"r²SCAN+rVV10": -2.22, "RPBE": -1.38, "rev-vdW-DF2": -1.91, "HSE06": -2.04}, "methods_on_its_sign": "they agree", "mean_from_1_to_2_in_the_cell": {"r²SCAN+rVV10": -2.34, "RPBE": -1.54, "rev-vdW-DF2": -2.04, "HSE06": -2.19}}], "taking_off_an_atom": {"about": "The energy to take one atom of the surface into the gas, alone or with ligands from within 5 Å. PET-MAD-S ranked up to 12 unlike atoms that have enough within that reach, mostly with only their own and the nearest others, and DFT relaxed what the easiest of those left behind. That had no further search, so each value is an upper bound on its reaction's energy in this cell. A lone atom was taken from a modified site. Bonds and moves are net changes, since a like atom can drop into the hole. Only these products were tried.", "from_this_surface": [{"leaves_as": "H₂O(g)", "its_unpaired_electrons_in_r²SCAN+rVV10": 0, "energy_eV": {"r²SCAN+rVV10": 1.58, "RPBE": 0.95, "rev-vdW-DF2": 1.39, "HSE06": 1.41}, "methods_on_the_sign": "they agree", "bonds_cut": {"La–O": 4, "O–H": 2}, "net_bonds_gained_by_the_rest": {"La–O": 1}, "its_ligands": "It had none of its 2 ligands, and took 2 from other atoms.", "atoms_tried": 6, "largest_move_of_the_rest_Å": 2.11}]}, "the_modified_layer": {"about": "All in r²SCAN+rVV10, as means over each group. For the surface's own atoms, two numbers are the values before and after the modification. Bonds are judged by distance. A back bond joins two of the starting surface's atoms, other than H and terminal groups, and counts as broken once it's 25% longer or another atom has gone into it. ICOHP (more negative for a stronger covalent bond, and not a bond energy) and the bond order ICOBI come from our DFT code's own, still provisional projection, and compare only between bonds of the same elements. Bader's charges are left out where their basins are in doubt. Löwdin's depend on the projection, and show only trends. An H on an anion can lie near enough to La to count as bonded to it, here and in the removals, which is only a contact.", "added_atoms": [{"atoms": "1 Br, bonded to 3 La", "height_over_those_Å": 2.27, "Bader_charge_e": -0.75, "Löwdin_charge_e": -0.36, "Br–La": {"length_Å": 3.199, "range_Å": [3.08, 3.26], "ICOHP_eV": -1.94, "ICOBI": 0.34}}, {"atoms": "1 Br, bonded to 2 La", "height_over_those_Å": 2.36, "Bader_charge_e": -0.76, "Löwdin_charge_e": -0.39, "Br–La": {"length_Å": 3.163, "range_Å": [3.1, 3.22], "ICOHP_eV": -2.13, "ICOBI": 0.37}}, {"atoms": "2 H, bonded to 1 O", "height_over_those_Å": 0.94, "Bader_charge_e": 0.56, "Löwdin_charge_e": 0.39, "H–O": {"length_Å": 0.965, "ICOHP_eV": -9.38, "ICOBI": 0.81}}], "lowest_and_highest_added_atom_over_the_starting_top_Å": [1.45, 1.76], "mean_distance_to_the_nearest_like_added_atom_Å": {"Br": 4.13, "H": 3.87}, "the_surface's_atoms": [{"atoms": "5 La, bonded to 1 Br of the added atoms", "rise_Å": 0.05, "Bader_charge_e": [2.09, 2.09], "change_of_Löwdin_charge_e": -0.04, "back_bonds_an_atom": {"before": 6.0, "kept": 6.0}, "kept_back_bonds": {"to": "O", "length_Å": [2.535, 2.571], "ICOHP_eV": [-3.24, -3.02], "ICOBI": [0.497, 0.446]}}, {"atoms": "2 O, bonded to 1 H of the added atoms", "rise_Å": 0.56, "Bader_charge_e": [-1.38, -1.34], "change_of_Löwdin_charge_e": -0.06, "back_bonds_an_atom": {"before": 3.0, "kept": 3.0}, "kept_back_bonds": {"to": "La", "length_Å": [2.348, 2.58], "ICOHP_eV": [-4.56, -2.62], "ICOBI": [0.679, 0.35]}}], "broken_back_bonds_in_the_cell": 0}, "levels_eV": {"about": "The edges are the highest filled and lowest empty levels on the mesh, from the vacuum over the top face. The whole slab's are often states of its untreated back, so the upper half's take only levels with a third or more of their weight above about the starting slab's middle, and can jump by 1 eV or more as a level crosses that share. They are a thin slab's, which may be surface states, and aren't the bulk's ionisation energy or electron affinity.", "edges": {"r²SCAN+rVV10": {"before": {"whole_slab": [-5.77, -1.34], "upper_half": [-5.77, -1.35]}, "after": {"whole_slab": [-6.17, -2.03], "upper_half": [-6.17, -2.03]}}, "HSE06": {"before": {"whole_slab": [-6.39, -1.05], "upper_half": [-6.39, -1.05]}, "after": {"whole_slab": [-6.79, -1.75], "upper_half": [-6.79, -1.75]}}}, "rise_of_the_vacuum_level_over_the_held_atoms'_potential": {"r²SCAN+rVV10": 0.58, "RPBE": 0.6, "rev-vdW-DF2": 0.52, "HSE06": 0.57}}, "other_structures": {"others_that_r²SCAN+rVV10_relaxed_to_within_0.01_to_0.2_eV_a_cell": 6, "some_with_other_sites_or_bonds (which needn't be the next lowest)": [{"r²SCAN+rVV10_energy_above_this_one_eV_a_cell": 0.05, "added_atoms": "2 H bonded to 1 O; 1 Br bonded to 1 La; 1 Br bonded to 2 La. Broken bonds of the surface's own: 0. New ones: 2."}, {"r²SCAN+rVV10_energy_above_this_one_eV_a_cell": 0.27, "added_atoms": "1 Br bonded to 2 La; 1 Br bonded to 3 La; 1 H bonded to 1 La and 1 O; 1 H bonded to 1 O. Broken bonds of the surface's own: 1. New ones: 3."}]}, "structure": {"about": "Relaxed in r²SCAN+rVV10, in Cartesian Å, and without its 54 deepest atoms.", "cell": [[11.786, 0.0, 0.0], [-5.893, 10.207, 0.0], [0.0, 0.0, 30.0]], "added": ["Br -0.23 6.92 14.04", "Br 7.46 6.37 14.00", "H 3.89 9.03 13.81", "H -4.03 8.98 13.73"], "others": ["O 3.87 9.04 12.85", "O -3.96 9.28 12.82", "O 7.85 2.26 12.48", "O 3.90 2.30 12.42", "O -0.04 2.35 12.35", "O 2.10 5.59 12.24", "La 0.07 4.59 11.79", "La -2.08 7.91 11.78", "La 5.87 1.20 11.75", "La 1.88 7.84 11.72", "La 9.80 1.20 11.71", "La 1.93 1.26 11.71", "La 7.82 4.39 11.64", "La 5.88 7.89 11.64", "La 3.86 4.41 11.52", "O -0.10 9.11 11.50", "O -2.02 5.61 11.39", "O 5.84 5.58 11.28", "O 5.83 10.10 10.37", "O -3.98 7.42 10.37", "O 3.76 7.22 10.30", "O 1.95 3.36 10.26", "O 5.94 2.97 10.23", "O 3.55 0.17 10.22", "O 8.13 0.09 10.21", "O 9.73 3.06 10.18", "O 0.28 6.66 10.11", "La -1.90 5.68 8.79", "La 0.02 9.03 8.78", "La 5.90 5.73 8.73", "La 7.87 2.20 8.70", "La -3.93 9.13 8.69", "La 3.90 9.10 8.69", "La 1.94 5.71 8.68", "La 3.93 2.19 8.68", "La -0.05 2.27 8.67"]}, "run_times": ["r²SCAN+rVV10 relaxation of the starting surface in our DFT code, with other functionals' single points (90 atoms): 2,592 s on 16 vCPUs (Intel Xeon).", "r²SCAN+rVV10 relaxations of a gas in our DFT code, with other functionals' single points, 2 runs (2 to 3 atoms): 320 to 800 s each on 8 vCPUs (AMD EPYC).", "relaxations with the treatment undone, on the learned potential PET-MAD-S (1.6): 24 s on 16 vCPUs (AMD EPYC 9755).", "HSE06 single points in our DFT code, from r²SCAN+rVV10's states, 2 runs (90 to 94 atoms): 48 to 82 s each on one H100.", "basin hopping on the learned potentials PET-MAD-XS and PET-MAD-S (1.6), 3 runs (94 atoms): 724 to 1,216 s each on 16 vCPUs (AMD EPYC, Intel Xeon).", "r²SCAN+rVV10 relaxations of a coverage's candidates in our DFT code, with other functionals' single points (94 atoms): 4,414 s on 16 vCPUs (AMD EPYC).", "relaxations with a learned potential, and not DFT, 2 runs (94 atoms): 1 to 2 s each on one shared H100.", "r²SCAN+rVV10 relaxations of the surfaces that products leave behind, in our DFT code, with other functionals' single points (91 atoms): 900 s on 16 vCPUs (AMD EPYC)."]}